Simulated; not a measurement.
{"material": "amorphous Hf₁₈Ti₇Te₇₅ oxide", "nominal_atomic_percent": {"Hf": 6.0, "O": 66.67, "Te": 25.0, "Ti": 2.33}, "how_its_cells_were_made": "The learned potential PET-MAD-S 1.6 cooled 6 melts of about 100 atoms (starting temperature 3000 to 3200 K) at 66 to 71 K/ps, with its pressure corrected to DFT's, to 45% of their starting temperature, and then to 300 K in a few ps. VASP, in r²SCAN+rVV10 without spin, then relaxed each glass's atoms and volume at 0 K. Springs kept the hot anions from pairing. So fast a quench leaves more disorder than a real glass has, and the composition may really crystallise or unmix.", "cell": "Number 1 of 6. One cell's values scatter about the glass's.", "atoms_in_the_cell": {"Hf": 6, "O": 66, "Te": 25, "Ti": 2}, "structure": {"method": "A learned potential's quench, last relaxed in r²SCAN+rVV10 by our DFT code.", "cubic_cell_side_angstrom": 11.556, "positions_angstrom": {"Hf": [[8.06, 9.51, 7.63], [4.7, 5.32, 9.74], [10.97, 0.57, 4.24], [4.84, 7.55, 6.94], [7.17, 2.41, 3.54], [0.07, 10.18, 9.22]], "O": [[4.62, 8.59, 1.68], [0.28, 8.97, 7.7], [8.03, 3.16, 1.76], [9.43, 10.43, 9.07], [8.44, 4.02, 4.44], [8.16, 10.93, 11.52], [10.52, 1.74, 5.89], [1.86, 4.39, 6.38], [6.49, 8.8, 6.58], [7.97, 2.55, 7.99], [0.04, 10.39, 5.34], [1.8, 4.24, 0.81], [8.18, 6.44, 3.04], [7.68, 11.39, 7.03], [7.04, 0.47, 9.56], [4.52, 11.21, 9.48], [1.34, 2.47, 10.38], [11.55, 4.92, 9.92], [5.78, 6.9, 3.61], [1.29, 6.39, 4.06], [4.1, 11.14, 4.06], [10.23, 8.3, 3.75], [10.68, 6.02, 7.39], [1.93, 8.98, 3.98], [6.91, 5.38, 10.44], [6.94, 9.28, 3.09], [9.47, 8.96, 6.39], [9.35, 1.83, 3.46], [7.13, 0.37, 2.74], [10.69, 11.37, 2.14], [5.52, 5.75, 5.89], [3.07, 3.88, 9.31], [6.11, 4.18, 3.77], [4.56, 4.09, 11.5], [1.41, 11.52, 3.4], [3.01, 7.1, 5.96], [3.91, 8.68, 8.34], [10.92, 11.37, 10.95], [5.28, 2.12, 2.71], [0.05, 0.27, 8.05], [5.78, 3.73, 8.9], [3.58, 6.13, 1.59], [2.65, 1.4, 8.09], [1.07, 7.27, 1.12], [4.43, 8.85, 5.25], [9.86, 7.62, 1.14], [3.9, 5.72, 7.8], [10.31, 2.11, 0.6], [2.74, 6.03, 10.5], [3.39, 4.85, 4.48], [6.8, 1.83, 5.46], [8.98, 4.67, 8.91], [4.99, 7.03, 10.99], [10.9, 4.98, 4.92], [0.15, 2.11, 2.73], [2.01, 10.35, 9.73], [6.72, 9.37, 9.3], [8.27, 5.97, 5.9], [9.2, 10.96, 4.3], [11.33, 8.55, 10.51], [4.89, 11.16, 6.72], [5.57, 1.0, 0.12], [1.39, 1.22, 5.58], [8.46, 7.6, 8.66], [3.17, 1.97, 1.15], [5.91, 6.83, 8.65]], "Te": [[6.09, 10.85, 10.69], [3.04, 7.42, 4.12], [7.51, 3.63, 9.7], [9.86, 3.18, 2.22], [6.3, 7.78, 2.06], [5.61, 10.34, 5.18], [3.59, 4.06, 1.54], [0.46, 1.83, 7.11], [11.47, 8.68, 0.81], [7.07, 7.49, 10.0], [6.59, 1.36, 7.28], [3.27, 10.44, 8.24], [10.2, 6.15, 9.15], [4.0, 4.5, 6.3], [10.04, 6.69, 2.89], [4.53, 0.76, 1.72], [3.31, 7.46, 0.27], [0.24, 0.94, 1.11], [9.42, 4.49, 6.07], [9.12, 0.37, 10.23], [8.45, 10.6, 2.64], [2.29, 10.77, 4.84], [11.21, 8.6, 5.9], [1.34, 4.55, 4.56], [3.09, 2.02, 9.79]], "Ti": [[1.59, 4.45, 10.55], [6.95, 5.55, 4.46]]}}, "density": {"method": "The volume that VASP's r²SCAN+rVV10 gave after the learned potential's quench.", "known_error": "It was 4% from the measured density (root mean square) in 45 oxide glasses and dense films.", "g_per_cm3": 5.82}, "thermal_conductivity": {"method": "Calculated by the harmonic theory of Allen and Feldman, in r²SCAN+rVV10 without spin, by our plane-wave PAW DFT code. That relaxed the cell's atoms again at its volume, to 0.003 eV/Å, and found its force constants by perturbation theory, at 500 eV and Γ. They were interpolated to 4×4×4 wavevectors, with the long-ranged forces of the Born charges. A mode's diffusivity sums its couplings to the others by the heat flux, and we gave that sum's delta function a Gaussian's standard deviation of 0.97 meV, which is four spacings of the lower half of the modes. The modes have Bose–Einstein statistics, and the structure is frozen at every temperature. Anharmonicity, the long free paths of sound waves, any electrons' heat and a film's interfaces are left out.", "known_error": "It usually reads low, and it failed its check on films. For about 55 bulk oxide glasses at room temperature, it gave a median 0.8 of the measured value, and 0.65 to 1.1 for eight in ten. About a quarter of those were measured as diffusivities, which we multiplied by our own heat capacities. For 19 oxide and nitride films the median was 0.8 too, but that range was 0.5 to 1.6, and it predicted the changes between one laboratory's films no better than assuming none. In–Zn and In–Ga–Zn oxides read 0.45 to 0.75, and no oxide of Hf or Zr could be checked. Other temperatures are nearly unchecked, and the cold values can be much lower still, as Si₃N₄'s was at 100 K.", "at_300_k_w_per_m_k": 0.508, "along_x_y_and_z_at_300_k_w_per_m_k": [0.573, 0.486, 0.464], "by_temperature_w_per_m_k": {"100 K": 0.292, "150 K": 0.375, "200 K": 0.434, "250 K": 0.477, "300 K": 0.508, "400 K": 0.547, "500 K": 0.57, "600 K": 0.583}}, "dielectric_response": {"method": "Perturbation theory in r²SCAN+rVV10 by our DFT code, on a shifted 2×2×2 mesh, with the ions' part from the harmonic modes at Γ. One soft mode can dominate that part in a cell.", "known_error": "These weren't themselves checked against measurements. In 356 oxide cells both constants were a median 2% above those of a method in VASP, whose static constant erred by about 25% against measured oxides. That one was 1.6 to 1.8 times too high for five of nine films with much La or Zr, and only 0.4 to 0.6 of the four highest measured constants, those of Nb₂O₅, SrTa₂O₆, LaLuO₃ and a bismuth borate.", "electronic_dielectric_constant": 4.32, "static_dielectric_constant": 19.0, "mean_born_charges_e": {"Hf": 5.19, "O": -2.19, "Te": 4.16, "Ti": 4.6}}, "run_times": ["r²SCAN+rVV10 relaxation, perturbation theory with a field and Allen–Feldman sums in our DFT code (99 atoms): 796 s on 16 vCPUs (AMD EPYC)."]}